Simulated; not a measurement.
{"formula": "MgPd3B", "space_group": "Cc", "property": "optical response and colour of a metal", "method": {"name": "r²SCAN", "program": "dft", "known_error": "In our tests on 21 metals, its reflectance near 633 nm missed the measured one by 4 percentage points in the median, but by 19 to 28 in copper, TiN and AuAl₂, and in an earlier test by 38 in VN."}, "notes": ["The spectrum is that of independent particles, without local fields or spin–orbit coupling. The free electrons' damping isn't calculated, but taken as 0.1 eV. The transitions between bands are smeared by 0.1 eV, and their lifetimes, which would smooth peaks and dips, are left out.", "A reflectance is a flat surface's at normal incidence, and the colour is that of its mirror reflection in daylight. They and ε are means over polarisations. The film is free-standing and has that mean ε, and the sunlight is AM1.5G. The sphere is far smaller than the wavelength, and a value for a range is a mean over photon energy.", "The lowest plasmon is taken as the first energy at which ε₁ rises through zero with an ε₂ under 2, or under 5 if that zero is sharp."], "structure": {"cell": {"a": 9.617, "b": 5.708, "c": 5.578, "beta": 114.46}, "sites": [["Mg", "4a", 0, 0.2007, 0], ["Pd", "4a", 0.0223, 0.2999, 0.5269], ["Pd", "4a", 0.2444, 0.0561, 0.4054], ["Pd", "4a", 0.2627, 0.4271, 0.048], ["B", "4a", 0.2956, 0.2535, 0.7445]], "relaxed_in": "r²SCAN", "starting_structure": "a calculated one from the Open Quantum Materials Database"}, "values": {"unscreened_plasma_energy_of_free_electrons_eV": 4.09, "least_unscreened_plasma_energy_over_polarisations_eV": 3.56, "polarisation_of_plasmon_and_onset": "in the direction in which the crystal conducts best", "lowest_plasmon_eV": null, "interband_onset_eV": null, "reflectance_percent": {"450 nm": 48, "550 nm": 49, "633 nm": 53, "650 nm": 54}, "permittivity_at_633_nm": {"ε1": -2.7, "ε2": 15}, "interband_ε2": {"0.5 eV": 61, "0.75 eV": 43, "1 eV": 35, "1.25 eV": 28, "1.5 eV": 20, "2 eV": 14, "3 eV": 12, "5 eV": 5.6}, "plasmonic_quality_−ε1/ε2_at_633_nm": 0.18, "colour_CIELAB": {"L*": 76, "a*": 2, "b*": 2, "C*": 3}, "sunlight_absorbed_by_an_opaque_piece_percent": 42, "daylight_through_a_10_nm_film_percent": 31, "width_of_hyperbolic_range_eV": 0.0, "absorption_of_a_small_sphere_in_water_um2_per_um3": {"400 to 700 nm": 19, "700 to 1350 nm": 6.0}, "mean_interband_ε2_from_800_to_2500_nm": 36}, "ground_state": {"method": "r²SCAN", "program": "dft", "energy_above_hull_meV_per_atom": 51, "magnetic_order": "none"}, "notes_on_the_results": {"notes": ["The free electrons' plasma energy is 4.09 eV (4.8 at 46° from c, 3.8 at 22° from a and 3.6 along b). The plasmon is given for light polarised in the direction in which the crystal conducts best. That polarisation's ε₁ first rises through zero at 5.95 eV, but with an ε₂ of 4.5 that is too damped to count as a plasmon. With such a loss a zero counts only if its width is under a fifth of its energy, and this one's width is more than that energy. That polarisation has no plasmon up to 24 eV.", "For light polarised in the direction in which the crystal conducts best, the ε₂ of the transitions between bands is already over 1 at 0.3 eV, the lowest energy that is looked at, so no onset is given.", "At 633 nm, by axis, ε is −4.9 + 15i perpendicular to the bc plane, −3.9 + 15i along b and 0.63 + 15i along c. Depending on the polarisation, the reflectance runs from 48 to 56%, a contrast of 8 points.", "The absorption of a small sphere of it in water has no strong, clear peak between 0.5 and 5 eV, but rises to 82 μm² per μm³ by 5 eV. The sphere's plasmon needs ε₁ near −3.5 and a small ε₂.", "From 5.34 eV to 8 eV, the highest that is looked at, ε₁ is negative for one polarisation and positive for another, and that is the widest of several such stretches. But to count as hyperbolic it has to be larger in size than ε₂ in both, and no such range is 0.05 eV wide. Within that stretch it comes nearest at 5.71 eV, where ε is −0.61 + 4.8i at 4° from c and 0.55 + 4.3i nearly perpendicular to the bc plane."]}, "run_times": {"this_property": ["r²SCAN single point with independent-particle optics (10 atoms, 448 k-points, 142 bands, k·p interpolation between the k-points): 40 s on 16 vCPUs (AMD EPYC)."]}}